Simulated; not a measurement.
{"material": "amorphous SiO₂/largely crystalline HfO₂ with an oxide layer of 50% Tm and 50% Y", "family": "dipole layers between amorphous silica and largely crystalline hafnia", "design": {"dopant": "Y", "codopant": "Tm", "share": 50}, "added_cations_1e14_per_cm2": {"Tm": 3.63, "Y": 3.63}, "method": "Learned potentials made this structure. NEP89 quenched the two films, and PET-MAD relaxed them, and then, with every mass set to 25 u, melted the middle of the stack at 5000 K, held it at 3200 K for 4.5 ps, cooled it to 1400 K in 9 ps and then to 100 K, and relaxed it. r²SCAN in our DFT code at 500 eV (PAW, Γ point, dipole correction) then relaxed it for up to 12 steps, towards 0.12 eV/Å. Atoms tagged 0 stayed where the potentials put them, and those tagged 2 moved as one body. The undoped stacks' and crystalline oxides' values were calculated beforehand in our DFT code, with the same PAW files. A threshold shift is the vacuum step of a blank, which is the same stack with a layer of HfO₂, less this stack's. The learned potential is poor for open 4f shells, so it melted Lu in place of Tm, and only the DFT relaxation tells the two apart. There Tm is trivalent, with its 4f electrons held in the core, so their levels are left out of the gap.", "check_against_measurements": "This method missed its check: for six elements, differences between mean shifts were 0.32 V off, where 0.25 was allowed and predicting no change gives 0.44. That supports a large change's direction, and not its size. The other quantities are unchecked. No measured shift was compared for Tm. Measured with Y alone, in other stacks: −0.14 V for 0.1 nm of its oxide, and −0.22 V for 0.7 nm (Zheng et al., IEEE Transactions on Electron Devices, 2022).", "limits": "There is no silicon channel, gate metal or fixed charge, and the layer was put at the interface by hand. The potentials have no explicit long-range electrostatics. PET-MAD's energies favour large dipoles more than r²SCAN's do, so it probably exaggerates differences between layers. The slab's free faces can set its gap. The melt's height is fixed by an assumed volume for each oxide, which the added thickness mostly repeats.", "note": "This is one small glass. Its step scatters from glass to glass by 0.6 to 1.2 V, depending on the layer, so only the mean of many is a prediction. A state's shares are as our DFT code divides it among the atoms, and another division would give other shares.", "caution": "Some of these results are doubtful; see the notes after them.", "zero_of_the_shifts": "The blank only adds HfO₂ to HfO₂, which should shift nothing, yet its vacuum step lies 0.26 ± 0.05 V from that of the stack with no layer, for an unknown cause. So the zero of these shifts is unsure by about that much, and those from the blank were mostly more negative than the measured ones.", "threshold_shift_of_all_cells_V": {"mean": -0.305, "standard_error": 0.077, "cells": 127, "mean_from_the_stack_with_no_layer": -0.043}, "r2SCAN": {"vacuum_step_hafnia_less_silica_eV": -1.232, "slab_gap_eV": 4.494, "highest_filled_state_shares": {"Si": 0.01, "O": 0.95, "Hf": 0.03, "Tm": 0.01, "Y": 0.01}, "lowest_empty_state_shares": {"Si": 0.0, "O": 0.4, "Hf": 0.6, "Tm": 0.0, "Y": 0.0}, "threshold_shift_V": -0.164, "largest_force_left_eV_per_angstrom": 0.399, "dopants": {"Tm": {"effective_coordination_number": 5.43, "oxygen_bond_angstrom": 2.229, "share_of_its_oxygens_on_Si": 0.45, "share_of_its_oxygens_on_Hf": 0.55}, "Y": {"effective_coordination_number": 5.27, "oxygen_bond_angstrom": 2.299, "share_of_its_oxygens_on_Si": 0.47, "share_of_its_oxygens_on_Hf": 0.53}}, "Si_O_Si_bridges": 42, "oxygens_on_one_Si": 12, "O_O_bonds": 0}, "structure_from_the_learned_potentials": {"cell_angstrom": [10.5, 10.5, 29.0], "elements": "Si O O Si O O O O O O O O O O Si O O O O Si O Si O Si O O O Si O O Si O Si Si O O O O O Si O O Si Si Si Si Si O O O O O O Si Si O O O Si Si Si Si O O O O O O Si Si O O O O Hf O O Hf Hf O O Hf O O O O O Hf Hf O O Hf Hf O O Hf O O O O O Hf O O O Hf Hf Hf O O Hf O O O Hf O O O O O O O O Hf O Hf Hf Hf Hf O O O O O O O O Hf Hf Hf Hf O O O O O O O O Tm O O Y O O Tm Y Y Y O Tm O O Tm", "tags": "10011111001101001000000010101101100110010001010000011001001111001111100122122122222111111222112121112121222112121222112211221121211122121222111111111111111111111111", "positions_angstrom": [[5.867, 5.294, 10.032], [6.033, 1.217, 6.46], [3.886, 8.082, 8.776], [6.753, 2.626, 11.57], [0.532, 2.394, 11.403], [1.015, 1.655, 17.619], [9.857, 0.669, 9.969], [8.08, 8.095, 12.28], [4.447, 2.524, 8.186], [1.002, 2.716, 5.423], [3.884, 4.857, 13.244], [6.122, 6.55, 13.118], [8.086, 0.843, 8.146], [1.542, 7.647, 9.95], [3.244, 1.565, 8.716], [6.092, 9.52, 7.992], [2.856, 2.028, 10.206], [9.304, 9.105, 8.195], [6.905, 5.936, 6.188], [1.547, 9.244, 6.027], [5.449, 5.414, 8.439], [9.769, 4.477, 8.656], [0.288, 3.91, 7.555], [2.596, 6.413, 6.15], [6.031, 1.321, 10.928], [10.462, 9.365, 5.748], [7.699, 9.882, 10.418], [6.982, 0.121, 7.162], [2.098, 5.35, 11.286], [6.355, 3.83, 10.562], [2.14, 1.703, 6.038], [0.006, 5.42, 9.748], [3.484, 5.787, 12.013], [4.805, 9.402, 8.963], [7.857, 9.764, 6.094], [7.103, 6.251, 10.615], [8.853, 7.512, 14.747], [8.753, 5.523, 7.965], [1.642, 5.239, 5.552], [1.949, 1.53, 11.485], [5.622, 3.816, 6.287], [9.032, 7.354, 6.131], [8.516, 5.862, 6.401], [9.021, 5.818, 14.487], [4.952, 2.414, 6.636], [9.644, 2.151, 10.627], [9.152, 8.893, 6.559], [4.192, 6.049, 6.13], [2.104, 0.169, 5.486], [2.278, 7.878, 5.445], [9.487, 4.816, 5.54], [0.226, 7.04, 11.972], [10.322, 9.232, 13.517], [5.515, 5.344, 6.803], [2.284, 7.912, 8.527], [5.187, 9.345, 10.516], [2.138, 6.531, 7.705], [2.01, 1.713, 7.674], [8.744, 10.293, 9.216], [8.812, 8.751, 13.546], [0.893, 6.284, 10.744], [7.443, 6.591, 12.171], [3.814, 0.082, 8.554], [1.738, 9.137, 7.63], [9.224, 3.213, 9.47], [8.355, 2.242, 11.627], [4.551, 5.748, 10.797], [1.775, 10.452, 11.319], [6.306, 10.258, 11.231], [0.465, 4.179, 5.965], [3.65, 2.209, 5.688], [5.928, 10.042, 12.817], [7.288, 10.142, 23.511], [2.04, 3.131, 23.528], [4.921, 6.658, 17.466], [2.04, 10.136, 23.516], [4.483, 6.628, 23.577], [7.292, 5.043, 19.508], [5.912, 3.132, 22.037], [9.727, 3.135, 23.574], [7.287, 3.139, 23.504], [0.667, 10.137, 22.044], [9.729, 6.639, 23.568], [8.446, 1.924, 18.061], [6.07, 4.79, 17.901], [0.877, 7.821, 17.628], [4.404, 5.189, 16.139], [8.098, 3.496, 16.66], [10.079, 6.42, 18.415], [2.039, 6.639, 23.527], [4.483, 3.126, 23.572], [0.669, 3.138, 22.053], [2.18, 4.821, 19.47], [0.999, 4.965, 17.841], [10.052, 4.886, 21.759], [4.952, 10.04, 17.556], [2.076, 8.384, 21.564], [0.776, 10.368, 19.625], [6.013, 10.053, 19.859], [6.518, 3.167, 19.972], [7.324, 8.386, 21.559], [7.57, 8.65, 16.238], [10.05, 8.388, 21.753], [3.482, 6.289, 18.87], [2.079, 4.889, 21.571], [8.582, 8.387, 23.141], [3.332, 1.379, 23.15], [7.01, 1.276, 19.379], [9.848, 9.797, 16.444], [7.326, 4.894, 21.555], [4.646, 3.296, 17.174], [4.483, 10.129, 23.575], [6.121, 6.668, 19.859], [9.729, 10.137, 23.567], [8.579, 1.386, 23.138], [7.323, 1.387, 21.553], [8.537, 5.596, 12.931], [5.422, 1.568, 18.071], [10.051, 1.39, 21.754], [4.796, 1.38, 21.753], [3.739, 8.356, 17.31], [8.786, 4.756, 18.113], [4.801, 4.883, 21.762], [3.332, 8.378, 23.15], [1.015, 3.148, 20.001], [7.535, 8.324, 19.492], [8.579, 4.886, 23.141], [2.1, 1.485, 19.328], [5.913, 10.132, 22.042], [6.318, 2.799, 13.139], [6.208, 8.369, 17.933], [0.951, 6.557, 19.933], [2.076, 1.391, 21.565], [4.799, 8.38, 21.759], [8.613, 7.689, 17.666], [7.289, 6.638, 23.52], [4.627, 0.053, 15.419], [0.67, 6.637, 22.05], [5.918, 6.633, 22.047], [3.335, 4.88, 23.155], [9.92, 0.423, 18.025], [9.652, 2.904, 15.727], [2.362, 9.127, 14.407], [5.905, 7.633, 15.621], [0.023, 5.647, 15.079], [7.842, 5.099, 15.344], [6.87, 10.452, 16.646], [3.108, 2.679, 15.986], [8.502, 10.132, 19.288], [2.345, 8.346, 19.076], [6.271, 2.877, 15.823], [2.585, 1.8, 12.961], [2.7, 0.834, 14.783], [7.874, 9.754, 14.398], [8.707, 6.638, 19.913], [1.551, 8.681, 12.265], [1.071, 3.736, 16.124], [0.63, 8.239, 15.518], [4.752, 8.355, 13.877], [3.334, 7.363, 12.519], [6.446, 0.93, 14.614], [3.33, 3.255, 18.775], [3.334, 10.447, 18.777], [5.661, 4.678, 14.275]]}, "structure_after_r2SCAN": {"cell_angstrom": [10.5, 10.5, 29.0], "elements": "Si O O Si O O O O O O O O O O Si O O O O Si O Si O Si O O O Si O O Si O Si Si O O O O O Si O O Si Si Si Si Si O O O O O O Si Si O O O Si Si Si Si O O O O O O Si Si O O O O Hf O O Hf Hf O O Hf O O O O O Hf Hf O O Hf Hf O O Hf O O O O O Hf O O O Hf Hf Hf O O Hf O O O Hf O O O O O O O O Hf O Hf Hf Hf Hf O O O O O O O O Hf Hf Hf Hf O O O O O O O O Tm O O Y O O Tm Y Y Y O Tm O O Tm", "tags": "10011111001101001000000010101101100110010001010000011001001111001111100122122122222111111222112121112121222112121222112211221121211122121222111111111111111111111111", "positions_angstrom": [[6.043, 5.134, 9.923], [6.033, 1.217, 6.46], [3.886, 8.082, 8.776], [6.847, 2.521, 11.332], [0.584, 2.44, 11.368], [2.016, 0.904, 16.89], [9.996, 0.646, 9.877], [8.37, 7.971, 11.865], [4.447, 2.524, 8.186], [1.002, 2.716, 5.423], [3.787, 4.948, 13.34], [6.458, 6.349, 12.85], [8.086, 0.843, 8.146], [1.531, 7.664, 9.938], [3.244, 1.565, 8.716], [6.092, 9.52, 7.992], [2.908, 2.16, 10.187], [9.304, 9.105, 8.195], [6.905, 5.936, 6.188], [1.547, 9.244, 6.027], [5.449, 5.414, 8.439], [9.769, 4.477, 8.656], [0.288, 3.91, 7.555], [2.596, 6.413, 6.15], [6.037, 1.25, 10.724], [10.462, 9.365, 5.748], [7.791, 9.895, 10.374], [6.982, 0.121, 7.162], [2.304, 5.311, 11.051], [6.691, 3.676, 10.209], [2.14, 1.703, 6.038], [0.016, 5.433, 9.759], [3.629, 5.721, 11.91], [4.805, 9.402, 8.963], [7.857, 9.764, 6.094], [7.23, 6.18, 10.336], [9.291, 7.409, 14.2], [8.753, 5.523, 7.965], [1.642, 5.239, 5.552], [2.075, 1.734, 11.557], [5.622, 3.816, 6.287], [9.032, 7.354, 6.131], [8.516, 5.862, 6.401], [9.588, 5.754, 13.9], [4.952, 2.414, 6.636], [9.734, 2.103, 10.577], [9.152, 8.893, 6.559], [4.192, 6.049, 6.13], [2.104, 0.169, 5.486], [2.278, 7.878, 5.445], [9.487, 4.816, 5.54], [0.56, 6.921, 12.087], [10.638, 9.296, 13.01], [5.515, 5.344, 6.803], [2.284, 7.912, 8.527], [5.246, 9.273, 10.486], [2.138, 6.531, 7.705], [2.01, 1.713, 7.674], [8.81, 10.314, 9.18], [9.181, 8.691, 13.052], [0.996, 6.224, 10.728], [7.723, 6.475, 11.851], [3.814, 0.082, 8.554], [1.738, 9.137, 7.63], [9.28, 3.192, 9.464], [8.415, 2.048, 11.54], [4.834, 5.248, 10.949], [2.14, 10.643, 11.411], [6.38, 10.223, 11.122], [0.465, 4.179, 5.965], [3.65, 2.209, 5.688], [6.093, 10.006, 12.695], [7.992, 9.852, 22.863], [2.744, 2.841, 22.88], [5.591, 6.43, 17.176], [2.744, 9.846, 22.868], [5.187, 6.338, 22.929], [8.077, 4.751, 18.87], [6.616, 2.841, 21.388], [10.431, 2.845, 22.926], [7.991, 2.848, 22.856], [1.371, 9.846, 21.396], [10.433, 6.348, 22.92], [9.317, 1.63, 17.406], [6.758, 4.635, 17.375], [1.496, 7.671, 17.046], [4.928, 5.044, 15.829], [9.155, 3.231, 15.95], [10.823, 6.115, 17.697], [2.744, 6.348, 22.878], [5.187, 2.836, 22.924], [1.373, 2.847, 21.405], [2.815, 4.51, 18.768], [1.842, 4.764, 17.035], [10.756, 4.596, 21.111], [5.589, 9.747, 17.238], [2.78, 8.094, 20.916], [1.481, 10.06, 19.103], [6.774, 9.801, 19.247], [7.314, 2.874, 19.287], [8.028, 8.095, 20.911], [8.14, 8.459, 15.753], [10.755, 8.097, 21.105], [4.153, 6.034, 18.508], [2.783, 4.598, 20.923], [9.286, 8.096, 22.493], [4.036, 1.088, 22.501], [7.785, 0.988, 18.684], [10.266, 9.571, 15.883], [8.03, 4.604, 20.907], [5.477, 3.073, 16.805], [5.187, 9.838, 22.927], [6.859, 6.383, 19.242], [10.433, 9.846, 22.919], [9.283, 1.096, 22.49], [8.027, 1.097, 20.905], [8.909, 5.475, 12.419], [6.037, 1.299, 17.628], [10.755, 1.099, 21.106], [5.5, 1.089, 21.105], [4.384, 8.097, 16.922], [9.577, 4.416, 17.505], [5.505, 4.592, 21.114], [4.036, 8.088, 22.502], [1.658, 2.814, 19.307], [8.332, 8.013, 18.899], [9.283, 4.596, 22.493], [2.87, 1.172, 18.758], [6.618, 9.842, 21.394], [6.33, 2.778, 12.841], [6.913, 8.1, 17.461], [1.598, 6.234, 19.275], [2.78, 1.101, 20.917], [5.504, 8.09, 21.111], [9.289, 7.344, 16.991], [7.993, 6.347, 22.872], [5.026, -0.187, 15.223], [1.374, 6.347, 21.402], [6.622, 6.342, 21.399], [4.039, 4.589, 22.507], [10.678, 0.098, 17.457], [10.812, 2.868, 15.1], [2.761, 9.065, 14.082], [6.444, 7.505, 15.185], [0.606, 5.705, 14.524], [8.593, 4.871, 14.828], [7.456, 10.267, 16.303], [4.082, 2.59, 15.431], [9.261, 9.817, 18.686], [2.949, 8.076, 18.584], [7.116, 2.688, 15.451], [2.528, 2.144, 13.089], [3.016, 0.75, 14.792], [8.241, 9.647, 13.952], [9.463, 6.332, 19.256], [1.928, 8.72, 11.974], [2.214, 4.011, 14.887], [1.03, 8.038, 14.986], [5.004, 8.316, 13.779], [3.661, 7.319, 12.226], [6.805, 0.78, 14.409], [4.051, 2.938, 18.3], [4.09, 10.093, 18.574], [5.958, 4.574, 13.98]]}, "notes_on_the_results": {"known_limit": "Where our DFT code holds a lanthanide's 4f shell in the core, it uses pslibrary's PAW files with an added f projector. That projector was set by agreement with VASP, so a repeat in VASP isn't wholly independent. "}, "run_times": ["melt and quench of 2 cells with the learned potential PET-MAD, 64 runs (164 atoms): 2,358 to 5,002 s each on 4 vCPUs (AMD EPYC, Intel Xeon).", "r²SCAN relaxation in our DFT code, 128 runs (164 atoms): 153 to 1,364 s each on 16 vCPUs (AMD EPYC, Intel Xeon).", "HSE06 single point in our DFT code, 4 runs (164 atoms): 832 to 1,126 s each on 16 vCPUs (AMD EPYC, Intel Xeon)."]}